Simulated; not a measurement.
{"fragment": "H", "formula": "H", "covered_by": "CH3*, 8 in the cell, or 7.4 a nm²", "face": "RuAl(100)", "about": "Part of a network of reactions for the thermal atomic layer deposition of RuAl on itself. The slab was cut from the crystal at rev-vdW-DF2's lattice (a = 2.993 Å), and is 8.8 Å thick, with its lowest 57% of atoms held and Al outermost. In rev-vdW-DF2 it had the lowest surface energy of 8 endings of 5 low-index faces that aren't polar, each in its smallest cell, at chemical potentials midway between those of the film's equilibria with its two neighbouring solids. In rev-vdW-DF2's tests of this slab with Cl, CO and an adatom, a finer k-mesh than the energies' moved an energy of adsorption by up to 0.02 eV (0.9%), a wider cell (where the site was the same) by 0.02 eV (0.9%), and more held layers by 0.02 eV (1.2%), where the percentages are of those energies' mean size.", "method": "Plane-wave PAW DFT in our DFT code. rev-vdW-DF2 made the structures and vibrations, from starts that learned potentials proposed, and r²SCAN+rVV10, optB88-vdW and RPBE are single points on those structures. optB88-vdW is close kin to rev-vdW-DF2, so their agreement shows little. RPBE has no dispersion, so it binds large fragments too weakly, to the slab and to each other. A star marks what is adsorbed. Energies are electronic, with no zero-point energy unless they say so. PET-MAD ran with D3 dispersion. The slab is Al48Ru36, with its lowest 48 atoms held, in a cell of 1.07 nm² by 25 Å, with a dipole correction. Its k-mesh is 2×2 shifted for structures and 3×3 for energies, which are extrapolated from a Gaussian smearing of 0.2 eV. Each energy had a search for lower electronic states. rev-vdW-DF2's also tested for a magnet, and the other methods have spin only where it found one. In a bond or a structure the slab's atoms are marked (s) and the layer's (l), and z is from the slab's highest atom under the layer alone. Atoms count as bonded within 1.22 times the sum of their covalent radii plus 0.1 Å, and hollows of different stacking aren't told apart. Wavenumbers are with the slab held still, so by the reduced mass the stretch of a bond to one of its atoms is too low, by up to about half where that atom is much the lighter. The layer is held still too, so the stretch of a heavy atom's bond to one of its light atoms can be several times too low. The layer's copies are spectators, and whatever the equation names is added to them. Every structure has that same count, which stay whole on the slab but are arranged anew, and its energy is taken against the layer alone, as its own search arranged it, which needn't be the lowest way. What is added can squeeze the spectators into the rest of a small cell, which can cost more than on a wide face at this coverage. Only a metal atom that is added, bare or in a complex, may bond to spectators, and not if one of its ligands is their like. Any other bond to one counts as another species, and so as another step. Whether such a layer would form, or last at a process's temperature, isn't tested here.", "the_layer_alone_in_rev-vdW-DF2": {"copies_by_their_bonds": {"C to 1 Al": 8}}, "known_errors": ["Against 9 binding energies of H, O and small molecules on Ru, Rh and Ir, derived from measurements, the mean absolute error was 0.33 eV (29% of the mean size) in rev-vdW-DF2, 0.49 (43%) in r²SCAN+rVV10, 0.33 (29%) in optB88-vdW and 0.29 (25%) in RPBE. In rev-vdW-DF2, all of them were too strong. RPBE's error is mostly that of NH₃ and two alkanes, which it binds too weakly or not at all. In rev-vdW-DF2, 7 differences between them of over 0.2 eV (0.61 on average) were 25% off, and 100% had the right sign. So rev-vdW-DF2 missed our pass mark (0.2 eV and 25%, with differences under 50% off and 85% right in sign). Trends between faces are barely tested. No measured case had a halogen, a precursor or a large ligand, or was on Mo or a compound.", "That check is of clean faces. Among spectators only two values were checked, water's binding among O on Ru and CO's barrier to burning among O on Rh (with 0.44 of a layer, against the measured 0.5), and the mean absolute error was 0.18 eV (20% of the mean size) in rev-vdW-DF2, 0.33 (37%) in r²SCAN+rVV10, 0.18 (21%) in optB88-vdW and 0.27 (30%) in RPBE. These are too few for a pass.", "A lower arrangement may exist. A fragment that is no step's reactant has seldom had such a start.", "Of 161 random states and tops on covered faces, a search twice as long from another seed found one lower by over 0.1 eV for 29 (18%), by 1.12 eV at most, and only a higher one for 25. It found one for 1 of the 2 that had none.", "In 14 random cases with no spin in the narrower cells, VASP's r²SCAN+rVV10 gave the saddles' heights over their two ends within 0.008 eV of this program's on average (1.0% of their mean size), and 0.04 eV at worst."], "search": "The learned potential PET-MAD relaxed 68 starts, and then 32 changes to the lowest. One more had DFT's state on the clean face, held while the spectators settled. Some were set aside, as a spectator rose out of contact with the slab (4 starts); it bonded to a spectator (2 starts). Another learned potential relaxed the lowest again. DFT relaxed 5 of the proposed structures.", "reaction": "0.5 H2(g) → H*", "its_energy_eV": {"covered": {"rev-vdW-DF2": -0.38, "r²SCAN+rVV10": -0.53, "optB88-vdW": -0.32, "RPBE": -0.21, "range": "0.32 eV, 89% of their mean size (0.21 eV without RPBE)", "signs": "agree"}, "clean": {"rev-vdW-DF2": -0.19, "r²SCAN+rVV10": -0.1, "optB88-vdW": -0.25, "RPBE": -0.16}}, "rise_from_the_clean_face_eV": {"rev-vdW-DF2": -0.19, "r²SCAN+rVV10": -0.43, "optB88-vdW": -0.08, "RPBE": -0.04, "range": "0.39 eV, 211% of their mean size (0.35 eV without RPBE)", "signs": "agree"}, "in_rev-vdW-DF2": {"bonded": "H to 1 Ru", "bonded_on_the_clean_face": "H to 1 Al", "bonds_to_the_slab_Å": {"H1–Ru(s)": [1.65]}, "bader_charge_e": -0.38, "work_function_eV": {"the_layer_alone": 5.18, "with_it": 5.16}, "wavenumbers_cm-1": "517 619 1825", "to_the_nearest_spectators_Å": ["H1–C(l) 2.84", "H1–C(l) 2.84", "H1–C(l) 2.95"], "structure_Å": "H1 0.00 0.00 0.19; Ru(s) 0.00 0.00 -1.46; C(l) -2.17 -0.46 1.97; C(l) 2.05 0.90 1.94; C(l) 0.79 -2.24 1.95"}, "run_times": ["a search for a fragment's layers with the learned potential PET-MAD (140 atoms): 3,608 s on 16 vCPUs (AMD EPYC).", "anneals by molecular dynamics, and relaxations with a learned potential, and not DFT (116 atoms): 127 s on one shared H100.", "relaxations with a learned potential, and not DFT, 2 runs (116 to 117 atoms): 1 s each on one shared H100.", "rev-vdW-DF2 relaxation of a slab in our DFT code, 10 runs (116 to 117 atoms): 42 to 194 s each on 16 vCPUs (AMD EPYC, Intel Xeon).", "rev-vdW-DF2 single point on a slab in our DFT code, with a search for lower electronic states, 3 runs (116 to 117 atoms): 18 to 768 s each on 16 vCPUs (AMD EPYC, Intel Xeon).", "a search for a fragment's poses with the learned potential PET-MAD (85 atoms): 38 s on 16 vCPUs (AMD EPYC).", "a search for a fragment's poses among spectators with the learned potential PET-MAD (117 atoms): 483 s on 16 vCPUs (Intel Xeon).", "a search for spectators' places around a held fragment with the learned potential PET-MAD (117 atoms): 271 s on 16 vCPUs (AMD EPYC).", "r²SCAN+rVV10 single point on a slab in our DFT code, with a search for lower electronic states, 2 runs (116 to 117 atoms): 112 to 138 s each on 16 vCPUs (AMD EPYC).", "optB88-vdW single point on a slab in our DFT code, with a search for lower electronic states, 2 runs (116 to 117 atoms): 53 to 78 s each on 16 vCPUs (AMD EPYC, Intel Xeon).", "RPBE single point on a slab in our DFT code, with a search for lower electronic states, 2 runs (116 to 117 atoms): 50 to 58 s each on 16 vCPUs (AMD EPYC, Intel Xeon).", "rev-vdW-DF2 force constants of an adsorbate by finite differences in our DFT code (117 atoms): 69 s on 16 vCPUs (AMD EPYC)."]}